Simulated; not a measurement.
{"formula": "Li2Tl", "space_group": "Cmcm", "property": "pair of antisites", "of": {"defect": "Li and Tl on each other's sites", "charge": 0}, "method": {"name": "r²SCAN supercell, relaxed in a fixed cell", "program": "dft", "known_error": "It wasn't checked against measurement; in our tests larger cells changed it by up to 0.52 eV, and may change it by more where the two atoms aren't neighbours or leave their sites."}, "notes": ["Two nearby atoms of unlike elements, from among Li and Tl, were exchanged in a supercell of 48 atoms that repeats every 9.6 Å, and all atoms were relaxed in the fixed cell.", "An element's sites are numbered in the order in which the structure lists them.", "The values leave out spin–orbit coupling."], "caution": "The crystal's structure or ground state is in some doubt; see the notes after the results.", "values": {"energy_to_exchange_two_nearby_atoms_eV": 0.6}, "structure": {"cell": {"a": 4.724, "b": 10.07, "c": 4.78}, "sites": [["Li", "4c", 0, 0.0835, 0.25], ["Li", "4c", 0, 0.7424, 0.25], ["Tl", "4c", 0, 0.405, 0.25]], "relaxed_in": "r²SCAN", "starting_structure": "a calculated one from the Materials Project"}, "ground_state": {"method": "r²SCAN", "program": "dft", "energy_above_hull_meV_per_atom": 0, "magnetic_order": "none"}, "notes_on_the_results": {"notes": ["The cheapest pair is Li2–Tl (2.81 Å), whose exchange takes 0.60 eV.", "The mean distance to the atoms that were nearest to each site goes from 2.88 to 3.00 Å with Tl on Li2's site (5 Li and 3 Tl, which end at 2.76 to 3.14 Å) and from 2.93 to 2.89 Å with Li on Tl's site (5 Li and 3 Tl, which end at 2.76 to 3.01 Å).", "One Li lies 5.8 Å away, about as far as the supercell reaches, yet its bond to one Tl, which is 4.9 Å from the defect, goes from 3.36 to 3.59 Å. So the distortion may be that of the defect and its copies together, and a lone one's may differ. A learned potential (PET-OMat) gave DFT its first guesses, and found no other low minimum by pushing the atoms around this pair, leaving aside any in which it goes back. Also relaxed: Li2–Tl (2.87 Å), 0.06 eV higher; Li1–Tl (3.24 Å), 0.08 eV higher; Li1–Tl (2.97 Å), 0.15 eV higher; Li1–Tl (3.36 Å), 0.21 eV higher.", "The remaining notes are on the crystal's structure and ground state.", "Learned potentials relaxed some other structures of this formula and put them higher, and DFT didn't calculate them, so one may still be lower."]}, "run_times": {"this_property": ["The learned potential PET-OMat, relaxations of a supercell with an antisite pair (48 atoms, 5 defect positions): 27 s on 16 vCPUs (AMD EPYC).", "r²SCAN relaxation in a fixed cell, 6 runs (48 atoms, 3×3×3 k-mesh, 4 steps): 20 to 38 s each on 16 vCPUs (AMD EPYC), summing to 2.6 min.", "r²SCAN single point, 6 runs: from 13 s (6 atoms, 1,152 k-points) to 86 s (48 atoms, 144 k-points) on 16 vCPUs (AMD EPYC), summing to 5.2 min.", "r²SCAN single point (6 atoms, 216 k-points): 10 s on 4 vCPUs (AMD EPYC).", "Together these used 2.2 vCPU-hours.", "Its runs, timed or not, include those on the perfect crystal."]}}